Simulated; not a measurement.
{"series": "Hf0.5Zr0.5O2 with 2n Fe on cation sites and n anion vacancies, in a cell of 32 formula units, stress-free", "what_changes": "the number n", "about": "These values are gathered from the members' own records, and the series may have further members that aren't given here. A pair of members is compared in the methods that have both. The methods disagree on it if two put it in opposite orders, each by more than any stated margin, and it's otherwise too close to tell if one is within that margin. Signs are counted likewise. A percentage is null where the mean size is within the margin. Agreement between methods doesn't show that they're right.", "quantities": [{"quantity": "the monoclinic (P2₁/c) phase's energy over the polar phase's, in meV per formula unit", "methods_and_checks": ["DFT, from structures that the learned potential PET-MAD proposed. Each semilocal functional has its own relaxations, and any other method is a single point on those of r²SCAN+rVV10. The nearest checks against measurements follow, for r²SCAN+rVV10. The tetragonal phase's energy over the monoclinic's at 0 K, against the heats of that change in hot HfO2 and ZrO2: 28% too high on 2 values (mark 30%); the change is 98% off. This missed our marks. Whether the dopants with which one lab found a high remanent polarisation (Y, La, Sr, Ba, Nd, Sm and Er) favour polar over monoclinic HfO2, at 6.25%, more than those with a low one (Al, Ga, In, Mg, Co and Ni): 42 of 42 pairs go the right way. This met our marks. The order within either group wasn't tested. Which way HfO2's phases move with more Y, Sr, Ba, Mg or Ce, against experiment: 5 of 6 go the right way. This met our marks. The wrong one is Mg's."], "members": [{"member": "n = 0 (Hf16Zr16O64)", "r²SCAN+rVV10": -38.9, "r²SCAN": -55.7, "PBEsol": -56.4, "LDA": -44.2, "HSE06": -65.6}, {"member": "n = 1 (Hf15Zr15Fe2O63)", "r²SCAN+rVV10": -41.4, "r²SCAN": -56.9, "PBEsol": -57.4, "LDA": -45.8, "HSE06": -68.4}, {"member": "n = 2 (Hf14Zr14Fe4O62)", "r²SCAN": -51.3, "PBEsol": -52.0, "LDA": -41.0, "HSE06": -63.3}, {"member": "n = 3 (Hf13Zr13Fe6O61)", "note": "Its own record lists a doubt. In the monoclinic phase the DFT code warned of lower_energy_magnetic_state.", "r²SCAN": -70.4, "PBEsol": -66.1, "LDA": -53.7, "HSE06": -85.8}]}, {"quantity": "the tetragonal (P4₂/nmc) phase's energy over the polar phase's, in meV per formula unit", "methods_and_checks": ["DFT, from structures that the learned potential PET-MAD proposed. Each semilocal functional has its own relaxations, and any other method is a single point on those of r²SCAN+rVV10. The nearest checks against measurements follow, for r²SCAN+rVV10. The tetragonal phase's energy over the monoclinic's at 0 K, against the heats of that change in hot HfO2 and ZrO2: 28% too high on 2 values (mark 30%); the change is 98% off. This missed our marks. Whether the dopants with which one lab found a high remanent polarisation (Y, La, Sr, Ba, Nd, Sm and Er) favour polar over monoclinic HfO2, at 6.25%, more than those with a low one (Al, Ga, In, Mg, Co and Ni): 42 of 42 pairs go the right way. This met our marks. The order within either group wasn't tested. Which way HfO2's phases move with more Y, Sr, Ba, Mg or Ce, against experiment: 5 of 6 go the right way. This met our marks. The wrong one is Mg's."], "members": [{"member": "n = 0 (Hf16Zr16O64)", "r²SCAN+rVV10": 53.9, "r²SCAN": 56.4, "PBEsol": 50.5, "LDA": 39.2, "HSE06": 54.2}, {"member": "n = 1 (Hf15Zr15Fe2O63)", "note": "A cell that was begun as the Pbcn phase ended nearest to the tetragonal one, 4.6 meV per formula unit lower in r²SCAN+rVV10, and isn't counted.", "r²SCAN+rVV10": 28.3, "r²SCAN": 30.3, "PBEsol": 25.3, "LDA": 14.0, "HSE06": 28.8}, {"member": "n = 2 (Hf14Zr14Fe4O62)", "note": "Its own record lists a doubt. The cell that is listed as tetragonal is so only on average. It has distorted with the cell's own period, and only 38% of the Hf and Zr that could have eight bonds keep them. An undistorted tetragonal phase would lie higher.", "r²SCAN": -16.3, "PBEsol": -23.7, "LDA": -34.1, "HSE06": -13.7}, {"member": "n = 3 (Hf13Zr13Fe6O61)", "note": "Its own record lists a doubt. The cell that is listed as tetragonal is so only on average. It has distorted with the cell's own period, and only 62% of the Hf and Zr that could have eight bonds keep them. An undistorted tetragonal phase would lie higher.", "r²SCAN": -22.4, "PBEsol": -22.3, "LDA": -27.0, "HSE06": -28.5}]}, {"quantity": "the polar phase's gap, in eV", "methods_and_checks": ["DFT, from structures that the learned potential PET-MAD proposed. Each semilocal functional has its own relaxations, and any other method is a single point on those of r²SCAN+rVV10. The gap counts a defect's level. The nearest checks against measurements follow. The HSE06 gap, against a film of Hf0.5Zr0.5O2: 6% too high on 1 value (mark 10%). This met our marks."], "members": [{"member": "n = 0 (Hf16Zr16O64)", "r²SCAN+rVV10": 4.58, "r²SCAN": 4.58, "PBEsol": 4.03, "LDA": 4.05, "HSE06": 5.72}, {"member": "n = 1 (Hf15Zr15Fe2O63)", "r²SCAN+rVV10": 1.91, "r²SCAN": 1.89, "PBEsol": 0.92, "LDA": 0.68, "HSE06": 3.72}, {"member": "n = 2 (Hf14Zr14Fe4O62)", "r²SCAN+rVV10": 1.67, "r²SCAN": 1.71, "PBEsol": 0.61, "LDA": 0.29, "HSE06": 3.61}, {"member": "n = 3 (Hf13Zr13Fe6O61)", "r²SCAN+rVV10": 1.47, "r²SCAN": 1.47, "PBEsol": 0.45, "LDA": 0.2, "HSE06": 3.33}], "agreement": {"margin": 0.03, "all methods": {"on_each_member's_sign": {"agree": 4, "disagree": 0}, "on_each_pair's_order": {"agree": 6, "disagree": 0}}, "r²SCAN against r²SCAN+rVV10": {"on_each_member's_sign": {"agree": 4, "disagree": 0}, "on_each_pair's_order": {"agree": 6, "disagree": 0}, "mean_difference": 0.005, "mean_absolute_difference_as_percent_of_the_mean_size": 0.6, "mean_absolute_difference_in_changes_between_members_as_percent_of_their_mean_size": 1.9}, "PBEsol against r²SCAN+rVV10": {"on_each_member's_sign": {"agree": 4, "disagree": 0}, "on_each_pair's_order": {"agree": 6, "disagree": 0}, "mean_difference": -0.905, "mean_absolute_difference_as_percent_of_the_mean_size": 37.6, "mean_absolute_difference_in_changes_between_members_as_percent_of_their_mean_size": 16.3}, "LDA against r²SCAN+rVV10": {"on_each_member's_sign": {"agree": 4, "disagree": 0}, "on_each_pair's_order": {"agree": 6, "disagree": 0}, "mean_difference": -1.1, "mean_absolute_difference_as_percent_of_the_mean_size": 45.8, "mean_absolute_difference_in_changes_between_members_as_percent_of_their_mean_size": 27.1}, "HSE06 against r²SCAN+rVV10": {"on_each_member's_sign": {"agree": 4, "disagree": 0}, "on_each_pair's_order": {"agree": 6, "disagree": 0}, "mean_difference": 1.69, "mean_absolute_difference_as_percent_of_the_mean_size": 70.1, "mean_absolute_difference_in_changes_between_members_as_percent_of_their_mean_size": 25.6}}}, {"quantity": "the barrier to uniform reversal by the tetragonal structure, in meV per formula unit", "methods_and_checks": ["DFT, from structures that the learned potential PET-MAD proposed. Each semilocal functional has its own relaxations, and any other method is a single point on those of r²SCAN+rVV10. A barrier is its top over the starting state, so it leaves out the larger climb from any lower structure on the way. Barriers have no measured values. The nearest checks against measurements follow, for r²SCAN+rVV10. The steepest slope of a uniform reversal's energy against its polarisation, on the route where it's least, against the coercive fields along c of (111) HfO2 films with Ce, Y or Zr: 7.7 times as large on 5 values (mark 50%). This missed our marks. Films switch by nuclei and moving walls."], "members": [{"member": "n = 0 (Hf16Zr16O64)", "r²SCAN+rVV10": 62.2, "r²SCAN": 61.1, "PBEsol": 59.2, "LDA": 56.9, "HSE06": 59.4}, {"member": "n = 1 (Hf15Zr15Fe2O63)", "r²SCAN+rVV10": 45.5, "r²SCAN": 45.2, "PBEsol": 42.6, "LDA": 40.1, "HSE06": 43.9}, {"member": "n = 2 (Hf14Zr14Fe4O62)", "r²SCAN+rVV10": 73.6, "r²SCAN": 69.6, "PBEsol": 68.8, "LDA": 69.4, "HSE06": 73.0}, {"member": "n = 3 (Hf13Zr13Fe6O61)", "note": "Its own record lists a doubt. In images of the route by the tetragonal structure, the DFT code warned of lower_energy_magnetic_state.", "r²SCAN+rVV10": 39.2, "r²SCAN": 36.9, "PBEsol": 33.8, "LDA": 31.9, "HSE06": 33.4}], "agreement": {"margin": 2.0, "all methods": {"on_each_member's_sign": {"agree": 4, "disagree": 0}, "on_each_pair's_order": {"agree": 6, "disagree": 0}}, "r²SCAN against r²SCAN+rVV10": {"on_each_member's_sign": {"agree": 4, "disagree": 0}, "on_each_pair's_order": {"agree": 6, "disagree": 0}, "mean_difference": -1.93, "mean_absolute_difference_as_percent_of_the_mean_size": 3.5, "mean_absolute_difference_in_changes_between_members_as_percent_of_their_mean_size": 10.3}, "PBEsol against r²SCAN+rVV10": {"on_each_member's_sign": {"agree": 4, "disagree": 0}, "on_each_pair's_order": {"agree": 6, "disagree": 0}, "mean_difference": -4.03, "mean_absolute_difference_as_percent_of_the_mean_size": 7.3, "mean_absolute_difference_in_changes_between_members_as_percent_of_their_mean_size": 7.8}, "LDA against r²SCAN+rVV10": {"on_each_member's_sign": {"agree": 4, "disagree": 0}, "on_each_pair's_order": {"agree": 6, "disagree": 0}, "mean_difference": -5.55, "mean_absolute_difference_as_percent_of_the_mean_size": 10.1, "mean_absolute_difference_in_changes_between_members_as_percent_of_their_mean_size": 7.8}, "HSE06 against r²SCAN+rVV10": {"on_each_member's_sign": {"agree": 4, "disagree": 0}, "on_each_pair's_order": {"agree": 6, "disagree": 0}, "mean_difference": -2.7, "mean_absolute_difference_as_percent_of_the_mean_size": 4.9, "mean_absolute_difference_in_changes_between_members_as_percent_of_their_mean_size": 14.0}}}, {"quantity": "the barrier to uniform reversal across the cation planes, in meV per formula unit", "methods_and_checks": ["DFT, from structures that the learned potential PET-MAD proposed. Each semilocal functional has its own relaxations, and any other method is a single point on those of r²SCAN+rVV10. A barrier is its top over the starting state, so it leaves out the larger climb from any lower structure on the way. Barriers have no measured values. The nearest checks against measurements follow, for r²SCAN+rVV10. The steepest slope of a uniform reversal's energy against its polarisation, on the route where it's least, against the coercive fields along c of (111) HfO2 films with Ce, Y or Zr: 7.7 times as large on 5 values (mark 50%). This missed our marks. Films switch by nuclei and moving walls."], "members": [{"member": "n = 0 (Hf16Zr16O64)", "r²SCAN+rVV10": 148.2, "r²SCAN": 161.8, "PBEsol": 152.4, "LDA": 148.3, "HSE06": 181.5}, {"member": "n = 1 (Hf15Zr15Fe2O63)", "r²SCAN+rVV10": 134.7, "r²SCAN": 146.4, "PBEsol": 135.3, "LDA": 131.4, "HSE06": 163.5}, {"member": "n = 2 (Hf14Zr14Fe4O62)", "note": "Its own record lists a doubt. On the route across the cation planes, in r²SCAN+rVV10, r²SCAN, PBEsol and LDA, an atom ends on another site than its own, as when it fills a vacancy. That hop is part of the route's energies and of the charge that it moves. In images of the route across the cation planes, the DFT code warned of lower_energy_magnetic_state.", "r²SCAN+rVV10": 129.4, "r²SCAN": 140.2, "PBEsol": 123.1, "LDA": 120.3, "HSE06": 155.6}, {"member": "n = 3 (Hf13Zr13Fe6O61)", "note": "Its own record lists a doubt. In images of the route across the cation planes, the DFT code warned of lower_energy_magnetic_state. In the top of the route across the cation planes the DFT code warned of lower_energy_magnetic_state.", "r²SCAN+rVV10": 137.1, "r²SCAN": 148.0, "PBEsol": 129.0, "LDA": 122.3, "HSE06": 168.2}], "agreement": {"margin": 2.0, "all methods": {"on_each_member's_sign": {"agree": 4, "disagree": 0}, "on_each_pair's_order": {"agree": 4, "disagree": 1, "too_close_to_tell": 1}}, "r²SCAN against r²SCAN+rVV10": {"on_each_member's_sign": {"agree": 4, "disagree": 0}, "on_each_pair's_order": {"agree": 5, "disagree": 0, "too_close_to_tell": 1}, "mean_difference": 11.8, "mean_absolute_difference_as_percent_of_the_mean_size": 8.6, "mean_absolute_difference_in_changes_between_members_as_percent_of_their_mean_size": 15.6}, "PBEsol against r²SCAN+rVV10": {"on_each_member's_sign": {"agree": 4, "disagree": 0}, "on_each_pair's_order": {"agree": 5, "disagree": 1}, "mean_difference": -2.4, "mean_absolute_difference_as_percent_of_the_mean_size": 3.5, "mean_absolute_difference_in_changes_between_members_as_percent_of_their_mean_size": 74.5}, "LDA against r²SCAN+rVV10": {"on_each_member's_sign": {"agree": 4, "disagree": 0}, "on_each_pair's_order": {"agree": 4, "disagree": 1, "too_close_to_tell": 1}, "mean_difference": -6.77, "mean_absolute_difference_as_percent_of_the_mean_size": 5.0, "mean_absolute_difference_in_changes_between_members_as_percent_of_their_mean_size": 85.9}, "HSE06 against r²SCAN+rVV10": {"on_each_member's_sign": {"agree": 4, "disagree": 0}, "on_each_pair's_order": {"agree": 6, "disagree": 0}, "mean_difference": 29.9, "mean_absolute_difference_as_percent_of_the_mean_size": 21.7, "mean_absolute_difference_in_changes_between_members_as_percent_of_their_mean_size": 40.1}}}, {"quantity": "the barrier on the lowest free path found, in meV per formula unit", "methods_and_checks": ["DFT, from structures that the learned potential PET-MAD proposed. Each semilocal functional has its own relaxations, and any other method is a single point on those of r²SCAN+rVV10. A barrier is its top over the starting state, so it leaves out the larger climb from any lower structure on the way. On a free path the rows of atoms needn't reverse in step, so its barrier depends on the cell's size. The main method is r²SCAN+rVV10. The other methods have only the saddle that is highest in the main one. Barriers have no measured values. The nearest checks against measurements follow, for r²SCAN+rVV10. The steepest slope of a uniform reversal's energy against its polarisation, on the route where it's least, against the coercive fields along c of (111) HfO2 films with Ce, Y or Zr: 7.7 times as large on 5 values (mark 50%). This missed our marks. Films switch by nuclei and moving walls."], "members": [{"member": "n = 0 (Hf16Zr16O64)", "r²SCAN+rVV10": 56.8, "r²SCAN": 61.4, "PBEsol": 56.3, "LDA": 55.9}, {"member": "n = 1 (Hf15Zr15Fe2O63)", "r²SCAN+rVV10": 38.9, "r²SCAN": 38.4, "PBEsol": 35.5, "LDA": 33.0, "HSE06": 36.0}, {"member": "n = 2 (Hf14Zr14Fe4O62)", "note": "No value, for a reason that its own record gives."}, {"member": "n = 3 (Hf13Zr13Fe6O61)", "note": "Its own record lists a doubt. In PBEsol no saddle was found near the free path's top, so it has no value there. In PET-MAD the free path passes through a structure 34 meV per formula unit below both polar states. The barrier that is given counts from the start, and the climb out of that structure is larger. On the free path HSE06 has only a point at the r²SCAN+rVV10 top, and is much lower there. Its own top may lie elsewhere on that path and be higher. The free path's top lies at 0.06 eV a cell in PET-MAD and 0.82 in r²SCAN+rVV10, where an atom has moved 0.59 Å from the path. So the search is a poor guide here, and it wasn't tested that this saddle still joins the two states.", "r²SCAN+rVV10": 25.4, "r²SCAN": 21.2, "LDA": 24.7, "HSE06": 15.2}]}, {"quantity": "the polarisation that reverses by the tetragonal structure, in μC/cm²", "methods_and_checks": ["DFT, from structures that the learned potential PET-MAD proposed. Each semilocal functional has its own relaxations, and any other method is a single point on those of r²SCAN+rVV10. The nearest checks against measurements follow, for r²SCAN+rVV10. The polarisation by the tetragonal route, against spontaneous ones inferred from Y-doped HfO2 films: 12% off on 3 values (mark 20%). This met our marks. That polarisation, against √3 times the remanent one of (111) HfO2 films with Ce, Y or Zr: 2.1 times as large on 5 values (mark 20%); the changes are 46% off; 2 of 2 go the right way. This missed our marks. A remanent value counts only the part of a film that is polar and switches."], "members": [{"member": "n = 0 (Hf16Zr16O64)", "r²SCAN+rVV10": 53.8, "r²SCAN": 52.0, "PBEsol": 54.5, "LDA": 56.7}, {"member": "n = 1 (Hf15Zr15Fe2O63)", "r²SCAN+rVV10": 49.5, "r²SCAN": 47.2, "PBEsol": 50.0, "LDA": 52.6}, {"member": "n = 2 (Hf14Zr14Fe4O62)", "r²SCAN+rVV10": 42.7, "r²SCAN": 38.8, "PBEsol": 43.0, "LDA": 45.9}, {"member": "n = 3 (Hf13Zr13Fe6O61)", "note": "Its own record lists a doubt. In images of the route by the tetragonal structure, the DFT code warned of lower_energy_magnetic_state.", "r²SCAN+rVV10": 43.5, "r²SCAN": 41.5, "PBEsol": 43.7}], "agreement": {"margin": 0.3, "all methods": {"on_each_member's_sign": {"agree": 4, "disagree": 0}, "on_each_pair's_order": {"agree": 6, "disagree": 0}}, "r²SCAN against r²SCAN+rVV10": {"on_each_member's_sign": {"agree": 4, "disagree": 0}, "on_each_pair's_order": {"agree": 6, "disagree": 0}, "mean_difference": -2.5, "mean_absolute_difference_as_percent_of_the_mean_size": 5.3, "mean_absolute_difference_in_changes_between_members_as_percent_of_their_mean_size": 16.8}, "PBEsol against r²SCAN+rVV10": {"on_each_member's_sign": {"agree": 4, "disagree": 0}, "on_each_pair's_order": {"agree": 6, "disagree": 0}, "mean_difference": 0.425, "mean_absolute_difference_as_percent_of_the_mean_size": 0.9, "mean_absolute_difference_in_changes_between_members_as_percent_of_their_mean_size": 4.3}, "LDA against r²SCAN+rVV10": {"on_each_member's_sign": {"agree": 3, "disagree": 0}, "on_each_pair's_order": {"agree": 3, "disagree": 0}, "mean_difference": 3.07, "mean_absolute_difference_as_percent_of_the_mean_size": 6.3, "mean_absolute_difference_in_changes_between_members_as_percent_of_their_mean_size": 2.7}}}, {"quantity": "the polarisation that reverses across the cation planes, in μC/cm²", "methods_and_checks": ["DFT, from structures that the learned potential PET-MAD proposed. Each semilocal functional has its own relaxations, and any other method is a single point on those of r²SCAN+rVV10. The nearest checks against measurements follow, for r²SCAN+rVV10. The polarisation by the tetragonal route, against spontaneous ones inferred from Y-doped HfO2 films: 12% off on 3 values (mark 20%). This met our marks. That polarisation, against √3 times the remanent one of (111) HfO2 films with Ce, Y or Zr: 2.1 times as large on 5 values (mark 20%); the changes are 46% off; 2 of 2 go the right way. This missed our marks. A remanent value counts only the part of a film that is polar and switches."], "members": [{"member": "n = 0 (Hf16Zr16O64)", "r²SCAN+rVV10": 67.3, "r²SCAN": 68.5, "PBEsol": 67.0, "LDA": 66.7}, {"member": "n = 1 (Hf15Zr15Fe2O63)", "r²SCAN+rVV10": 68.2, "r²SCAN": 70.2, "PBEsol": 68.0, "LDA": 67.3}, {"member": "n = 2 (Hf14Zr14Fe4O62)", "note": "Its own record lists a doubt. On the route across the cation planes, in r²SCAN+rVV10, r²SCAN, PBEsol and LDA, an atom ends on another site than its own, as when it fills a vacancy. That hop is part of the route's energies and of the charge that it moves. In images of the route across the cation planes, the DFT code warned of lower_energy_magnetic_state.", "r²SCAN+rVV10": 72.6, "r²SCAN": 73.9, "PBEsol": 71.9}, {"member": "n = 3 (Hf13Zr13Fe6O61)", "note": "Its own record lists a doubt. In images of the route across the cation planes, the DFT code warned of lower_energy_magnetic_state.", "r²SCAN+rVV10": 72.4, "r²SCAN": 73.8, "PBEsol": 72.9}], "agreement": {"margin": 0.3, "all methods": {"on_each_member's_sign": {"agree": 4, "disagree": 0}, "on_each_pair's_order": {"agree": 5, "disagree": 0, "too_close_to_tell": 1}}, "r²SCAN against r²SCAN+rVV10": {"on_each_member's_sign": {"agree": 4, "disagree": 0}, "on_each_pair's_order": {"agree": 5, "disagree": 0, "too_close_to_tell": 1}, "mean_difference": 1.48, "mean_absolute_difference_as_percent_of_the_mean_size": 2.1, "mean_absolute_difference_in_changes_between_members_as_percent_of_their_mean_size": 12.4}, "PBEsol against r²SCAN+rVV10": {"on_each_member's_sign": {"agree": 4, "disagree": 0}, "on_each_pair's_order": {"agree": 5, "disagree": 0, "too_close_to_tell": 1}, "mean_difference": -0.175, "mean_absolute_difference_as_percent_of_the_mean_size": 0.6, "mean_absolute_difference_in_changes_between_members_as_percent_of_their_mean_size": 18.4}, "LDA against r²SCAN+rVV10": {"on_each_member's_sign": {"agree": 2, "disagree": 0}, "on_each_pair's_order": {"agree": 1, "disagree": 0}, "mean_difference": -0.75, "mean_absolute_difference_as_percent_of_the_mean_size": 1.1, "mean_absolute_difference_in_changes_between_members_as_percent_of_their_mean_size": 33.3}}}]}